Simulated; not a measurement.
{"formula": "Ti3Ni4Sb4", "space_group": "I-42m", "property": "lattice thermal conductivity", "of": {"temperature_K": 600}, "method": {"name": "the phonons' Boltzmann equation with three-phonon, four-phonon and isotope scattering, and wave-like tunnelling between branches, on forces from r²SCAN", "program": "The DFT code, phono3py 4.13 and FourPhonon 1.3, with our own scripts for the force constants", "known_error": "In our test of r²SCAN near 300 K on 44 crystals that are bonded in three dimensions, it lay typically 13% above single crystals' measured values and 50% above polycrystals', and one in ten was off by a factor of 2."}, "notes": ["The crystal is taken as perfectly ordered, and any mixing of its elements on one kind of site, as in a solid solution, would usually lower the conductivity, and greatly if their masses differ widely.", "The conductivity is a mean over directions, for the perfect lattice as it is at 0 K, whether or not that survives to this temperature.", "The force constants were fitted to the forces in 126 randomly displaced supercells, with Born charges found by perturbation theory with r²SCAN.", "The strongest bonds set the cubic forces' share, which says little of a loosely held atom.", "The carriers' medians are weighted by the heat that each mode carries, and that of the free path needn't be the product of the other two. These medians follow whichever modes still carry the heat, so more scattering can raise them.", "Branches are counted from the lowest at each wavevector.", "The phonons' mesh has 810 wavevectors, and a listed mode's share of the heat is that of all its equivalent wavevectors together. The modes nearest Γ also stand for the longer waves that the mesh misses, so their shares, and those of the lowest frequencies, depend on the mesh.", "Tunnelling between branches is in the conductivity, and is left out of the shares of the heat and of the medians.", "An element's sites are numbered in the order in which the structure lists them.", "Wavevectors q are in the reciprocal axes of the conventional cell.", "The values leave out spin–orbit coupling."], "caution": "The crystal's structure or ground state is in some doubt; see the notes after the results.", "structure": {"cell": {"a": 5.878, "c": 11.621}, "sites": [["Ti", "2a", 0, 0, 0], ["Ti", "4d", 0, 0.5, 0.25], ["Ni", "8i", 0.236, 0.236, 0.1295], ["Sb", "4c", 0, 0.5, 0], ["Sb", "4e", 0, 0, 0.2641]], "relaxed_in": "r²SCAN", "starting_structure": "a calculated one from the Open Quantum Materials Database"}, "values": {"conductivity_W_per_m_K": 5.4, "conductivity_by_axis_W_per_m_K": {"a": 5.5, "b": 5.5, "c": 5.3}, "isotopically_pure_conductivity_W_per_m_K": 5.5, "conductivity_in_100_nm_grains_W_per_m_K": 3.2, "conductivity_by_axis_within_one_100_nm_grain_W_per_m_K": {"a": 3.4, "b": 3.4, "c": 3.0}, "frequency_below_which_heat_is_carried_in_100_nm_grains_cm-1": {"50%": 68, "90%": 142}, "percent_of_heat_by_the_lowest_three_branches_in_100_nm_grains": 79, "lattice_thermal_diffusivity_mm2_per_s": 2.4, "isochoric_heat_capacity_MJ_per_m3_K": 2.22, "heat_carriers": {"median_free_path_nm": 54, "median_speed_km_per_s": 2.9, "median_lifetime_ps": 18, "percent_of_heat_capacity_that_carries_half_the_heat": 0.69}, "frequency_below_which_heat_is_carried_cm-1": {"50%": 54, "90%": 110}, "percent_of_heat_by_frequency_cm-1": {"0 to 20": 10, "20 to 40": 21, "40 to 60": 28, "60 to 80": 21, "80 to 100": 7, "100 to 120": 5, "120 to 140": 2, "140 to 160": 2, "over 160": 4}, "percent_of_heat_by_branch": {"1": 26, "2": 30, "3": 31, "4": 2, "5": 2, "6": 1, "7 to 33": 8}, "modes_that_carry_the_most_heat": [{"branch": 3, "at": "q = (1/9, 0, 0)", "equivalent_wavevectors": 4, "frequency_cm-1": 34, "speed_km_per_s": 5.3, "lifetime_ps": 45, "percent_of_heat": 4.8}, {"branch": 3, "at": "q = (1/9, 0, 1/5)", "equivalent_wavevectors": 8, "frequency_cm-1": 46, "speed_km_per_s": 5.2, "lifetime_ps": 29, "percent_of_heat": 4.8}, {"branch": 1, "at": "q = (1/9, 0, 0)", "equivalent_wavevectors": 4, "frequency_cm-1": 19, "speed_km_per_s": 3.0, "lifetime_ps": 97, "percent_of_heat": 3.4}, {"branch": 3, "at": "q = (1/9, 1/9, 1/5)", "equivalent_wavevectors": 8, "frequency_cm-1": 57, "speed_km_per_s": 5.1, "lifetime_ps": 22, "percent_of_heat": 3.2}, {"branch": 3, "at": "q = (0, 0, 1/5)", "equivalent_wavevectors": 2, "frequency_cm-1": 31, "speed_km_per_s": 5.3, "lifetime_ps": 63, "percent_of_heat": 2.9}, {"branch": 2, "at": "q = (1/9, 0, 0)", "equivalent_wavevectors": 4, "frequency_cm-1": 20, "speed_km_per_s": 3.1, "lifetime_ps": 75, "percent_of_heat": 2.8}, {"branch": 2, "at": "q = (1/9, 0, 1/5)", "equivalent_wavevectors": 8, "frequency_cm-1": 27, "speed_km_per_s": 3.1, "lifetime_ps": 44, "percent_of_heat": 2.6}, {"branch": 3, "at": "q = (1/9, 1/9, 0)", "equivalent_wavevectors": 4, "frequency_cm-1": 49, "speed_km_per_s": 5.2, "lifetime_ps": 28, "percent_of_heat": 2.4}], "heat_capacity_weighted_anharmonic_linewidth_percent_of_frequency": 1.1, "cubic_forces_at_classical_thermal_displacements_percent_of_harmonic": 20, "four_phonon_percent_of_heat_carrying_phonons_scattering": 4, "tunnelling_percent_of_conductivity": 3}, "ground_state": {"method": "r²SCAN", "program": "dft", "energy_above_hull_meV_per_atom": 0, "magnetic_order": "none"}, "notes_on_the_results": {"notes": ["The conductivity would be 4% higher without four-phonon scattering, and unchanged in the relaxation-time approximation.", "Our own correction for the longest sound waves, which phono3py's mesh samples poorly, gives 14% of the conductivity.", "The grains' walls are taken to scatter every phonon. The conductivity in grains includes 0.17 W/(m K) of tunnelling, which was calculated again with the walls' scattering added to the modes' widths. The values by axis within one grain include tunnelling.", "Tunnelling isn't calculated again for the mean values without four-phonon scattering and with one isotope of each element, but is held at 0.17 W/(m K).", "By the fitted force constants, the lowest optical mode at Γ is 111 cm⁻¹, moving the atoms mostly perpendicular to c, with 86% of its kinetic energy on Sb (71% on Sb1 and 16% on Sb2) and 10% on Ni; and the lowest mode of the waves that double the cell, at the zone-boundary point q = (0, 0, 1), is 73 cm⁻¹, moving the atoms mostly perpendicular to c, with 63% of its kinetic energy on Sb (37% on Sb2 and 26% on Sb1), 24% on Ni and 14% on Ti (14% on Ti2). A mode can be low because its atoms are heavy, so these shares needn't show which atom is held most loosely.", "A separate calculation of its harmonic spectrum, by frozen waves, found no imaginary mode at its own wavevectors.", "The remaining notes are on the crystal's structure and ground state.", "Without spin–orbit coupling, a narrow gap in r²SCAN of a compound of Sb, Te, Hg or Tl can be too wide as well as too narrow."]}, "run_times": {"this_property": ["Drawing of randomly displaced supercells: 2 s on 4 vCPUs (AMD EPYC).", "r²SCAN single point, 104 runs: from 10 s (44 atoms, 9 k-points) to 41 s (55 atoms, 12 k-points) on 16 vCPUs (AMD EPYC), summing to 31 min.", "r²SCAN single point, 26 runs (33 atoms): from 20 s (9 k-points) to 36 s (12 k-points) on 4 vCPUs (AMD EPYC), summing to 12 min.", "r²SCAN DFPT permittivity and Born charges with their ground state (11 atoms, 147 k-points, further k-points of its own for the field's response): 20 s on 16 vCPUs (AMD EPYC).", "phono3py and FourPhonon, phonon Boltzmann transport with three-phonon scattering and randomly sampled four-phonon processes, after a fit of force constants to given forces (11 atoms, 810 three-phonon q-points): 3.2 min on 16 vCPUs (AMD EPYC).", "Together these used 9.9 vCPU-hours."]}}